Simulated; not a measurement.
{"formula": "Sc2RhAl8", "space_group": "P4/mmm", "property": "optical response and colour of a metal", "method": {"name": "r²SCAN", "program": "dft", "known_error": "In our tests on 21 metals, its reflectance near 633 nm missed the measured one by 4 percentage points in the median, but by 19 to 28 in copper, TiN and AuAl₂, and in an earlier test by 38 in VN."}, "notes": ["The spectrum is that of independent particles, without local fields or spin–orbit coupling. The free electrons' damping isn't calculated, but taken as 0.1 eV. The transitions between bands are smeared by 0.1 eV, and their lifetimes, which would smooth peaks and dips, are left out.", "A reflectance is a flat surface's at normal incidence, and the colour is that of its mirror reflection in daylight. They and ε are means over polarisations. The film is free-standing and has that mean ε, and the sunlight is AM1.5G. The sphere is far smaller than the wavelength, and a value for a range is a mean over photon energy. The dip is the lowest clear local minimum from 390 to 750 nm, and its place is only rough.", "The lowest plasmon is taken as the first energy at which ε₁ rises through zero with an ε₂ under 2, or under 5 if that zero is sharp. The strongest peak of energy loss can lie far higher. Over 8 eV ε₁ often grazes zero, so the plasmon can be many eV wide, and another zero could have counted. Its energy hasn't been tested against measurement."], "structure": {"cell": {"a": 4.152, "c": 10.824}, "sites": [["Sc", "2g", 0, 0, 0.3127], ["Rh", "1a", 0, 0, 0], ["Al", "2e", 0, 0.5, 0.5], ["Al", "2h", 0.5, 0.5, 0.3091], ["Al", "4i", 0, 0.5, 0.1271]], "relaxed_in": "r²SCAN", "starting_structure": "a calculated one from the Alexandria database"}, "values": {"unscreened_plasma_energy_of_free_electrons_eV": 4.65, "least_unscreened_plasma_energy_over_polarisations_eV": 3.39, "polarisation_of_plasmon_and_onset": "across c", "lowest_plasmon_eV": 16.16, "interband_onset_eV": null, "reflectance_percent": {"450 nm": 59, "550 nm": 56, "633 nm": 55, "650 nm": 54}, "permittivity_at_633_nm": {"ε1": 4.6, "ε2": 26}, "dip_in_reflectance": {"wavelength_nm": 720, "reflectance_percent": 53}, "interband_ε2": {"0.5 eV": 31, "0.75 eV": 22, "1 eV": 27, "1.25 eV": 33, "1.5 eV": 25, "2 eV": 26, "3 eV": 16, "5 eV": 11}, "colour_CIELAB": {"L*": 80, "a*": 0, "b*": -2, "C*": 2}, "sunlight_absorbed_by_an_opaque_piece_percent": 42, "daylight_through_a_10_nm_film_percent": 18, "width_of_hyperbolic_range_eV": 0.0, "absorption_of_a_small_sphere_in_water_um2_per_um3": {"400 to 700 nm": 12, "700 to 1350 nm": 4.9}, "mean_interband_ε2_from_800_to_2500_nm": 27}, "ground_state": {"method": "r²SCAN", "program": "dft", "energy_above_hull_meV_per_atom": 1, "magnetic_order": "none"}, "notes_on_the_results": {"notes": ["The free electrons' plasma energy is 4.65 eV (5.2 across c and 3.4 along c). The plasmon is given for light polarised across c, where the crystal conducts best. That polarisation's ε₁ first rises through zero at 0.93 eV, but with an ε₂ of 23 that is too damped to count as a plasmon. The lowest zero that is sharp, or has little loss, is the plasmon at 16.16 eV.", "Up to 8 eV, the mean ε₂ of the transitions between bands has a local peak of 33 at 1.2 eV. For light polarised across c, the ε₂ of the transitions between bands is already over 1 at 0.3 eV, the lowest energy that is looked at, so no onset is given. A clear window, in which it stays under 1 just above the plasmon, is looked for only where the plasmon lies under 5 eV.", "At 633 nm, depending on the polarisation, it reflects 57% across c and 51% along c, a contrast of 5 points by the unrounded values.", "The absorption of a small sphere of it in water has no strong, clear peak between 0.5 and 5 eV, but rises to 46 μm² per μm³ by 5 eV. The sphere's plasmon needs ε₁ near −3.5 and a small ε₂.", "From 2.10 eV to 2.52 eV, ε₁ is negative for one polarisation and positive for another, and that is the widest of several such stretches. But to count as hyperbolic it has to be larger in size than ε₂ in both, and no such range is 0.05 eV wide. Within that stretch it comes nearest at 2.45 eV, where ε is −2.9 + 22i across c and 4.2 + 30i along c."]}, "run_times": {"this_property": ["r²SCAN single point with independent-particle optics (11 atoms, 324 k-points, 71 empty bands): 6.2 min on 4 vCPUs (AMD EPYC)."]}}